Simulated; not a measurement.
{"formula": "CsNaSnO3", "space_group": "Cmcm", "property": "relaxed structure and formation energy", "method": {"name": "r²SCAN", "program": "dft", "known_error": "On oxides and halides in our tests, it missed measured formation enthalpies by 0.07 eV per atom and volumes by 1% on average. Its competing phases and elements may have used any of our builds. Put on one zero, their energies agreed within 0.13 meV per atom in nine of ten, but about one magnetic run in fifty ended in another state."}, "notes": ["A learned potential took the relaxation's first steps, and DFT finished it. No distortion of lower symmetry was looked for, except any that an order of spins or orbitals brings, so the crystal may be unstable against one.", "The values with spin–orbit coupling rest on a further run, with no atom moved. All the others leave it out.", "The hull is built from a list of measured and predicted phases of these elements, in the same method. Most of those were relaxed by a learned potential and then loosely by DFT, which in a few left the potential's cell as it was.", "A label such as O1 counts that element's sites, in the structure's order.", "The formation energy is relative to bcc Cs, bcc Na, grey Sn and O₂ molecules.", "Our list of phases has no other structure of this formula, so none was compared.", "The gap in r²SCAN is typically 20 to 30% too narrow, by our tests."], "structure": {"cell": {"a": 6.118, "b": 11.572, "c": 5.837}, "sites": [["Cs", "4c", 0, 0.2311, 0.25], ["Na", "4c", 0, 0.9217, 0.25], ["Sn", "4c", 0, 0.5541, 0.25], ["O", "4c", 0, 0.7212, 0.25], ["O", "8e", 0.2811, 0, 0]], "relaxed_in": "r²SCAN", "before_relaxation": {"source": "a calculated one from the Open Quantum Materials Database", "space_group": "C2/c", "cell": {"a": 6.064, "b": 11.481, "c": 5.838, "beta": 92.88}, "sites": [["Cs", "4e", 0, 0.2321, 0.25], ["Na", "4e", 0, 0.9226, 0.25], ["Sn", "4e", 0, 0.5558, 0.25], ["O", "4e", 0, 0.7254, 0.25], ["O", "8f", 0.2229, 0.4903, 0.4987]]}}, "values": {"formation_energy_eV_per_atom": -1.79, "energy_above_hull_meV_per_atom": 48, "cohesive_energy_eV_per_atom": 4.05, "band_gap_eV": 2.53, "gap_is_direct": false, "least_direct_gap_eV": 2.54, "density_g_per_cm3": 5.19, "volume_Å3_per_atom": 17.22, "magnetic_order": "none", "formation_energy_with_spin_orbit_eV_per_atom": -1.787, "band_gap_with_spin_orbit_eV": 2.49, "least_direct_gap_with_spin_orbit_eV": 2.49, "dimensions_of_bonding": 3, "is_polar": false, "nearest_neighbours_Å": {"Sn–O": 1.93, "Na–O": 2.32, "Cs–O": 2.97}, "neighbours": {"Cs": "8 O (2 at 2.97, 2 at 3.06 and 4 at 3.50 Å) and 2 Na at 3.41 Å [4 more O at 3.69 Å]", "Na": "5 O (1 at 2.32 and 4 at 2.43 Å) [NaO₅ square pyramid]", "Sn": "5 O (1 at 1.93 and 4 at 2.08 Å) [SnO₅ square pyramid]", "O1": "1 Sn at 1.93 Å, 1 Na at 2.32 Å and 4 Cs (2 at 2.97 and 2 at 3.06 Å)", "O2": "2 Sn at 2.08 Å (100° apart), 2 Na at 2.43 Å and 2 Cs at 3.50 Å"}, "shortest_distances_of_other_pairs_Å": {"Sn–Sn": 3.18, "Na–Sn": 3.42, "Na–Na": 3.44, "Cs–Sn": 3.68}, "lowest_mixture_of_other_formulas": [{"formula": "Cs2SnO3", "space_group": "Cmcm", "share_of_atoms": 0.5, "formation_energy_eV_per_atom": -1.752, "structure_is_from": "the Materials Project"}, {"formula": "Na2SnO3", "space_group": "C2/m", "share_of_atoms": 0.5, "formation_energy_eV_per_atom": -1.925, "structure_is_from": "the Materials Project"}], "energy_above_that_mixture_meV_per_atom": 48}, "notes_on_the_results": {"notes": ["The crystal's relaxation began in space group C2/c with 12 atoms in the primitive cell, and ended within 0.03 Å of the higher symmetry of space group Cmcm.", "Through its 5 O, Na shares edges with 2 Na and 2 Sn, and corners with 5 Sn. Through its 5 O, Sn shares edges with 2 Na and 2 Sn, and corners with 5 Na. That count leaves out Cs.", "No moments survive from a start with parallel spins.", "The band gap is indirect, from the zone-boundary point k = (0, 1, 0) to Γ. The least direct gap lies at Γ. Here k is in the reciprocal axes of the conventional cell."]}, "run_times": {"relaxation_and_ground_state": ["The learned potential PET-MAD, first guess at the structure, which DFT may not use (12 atoms): 15 s on 4 vCPUs (AMD EPYC).", "r²SCAN single point, 2 runs (12 atoms): 6 s (32 k-points) and 15 s (48 k-points, spin-polarised) on 4 vCPUs (Intel Xeon).", "r²SCAN relaxation (12 atoms, 48 k-points, 8 steps): 23 s on 4 vCPUs (Intel Xeon).", "r²SCAN relaxation (12 atoms, 192 k-points, 2 steps): 11 s on 16 vCPUs (Intel Xeon).", "r²SCAN single point with band energies (12 atoms, 48 k-points, bands at 84 k-points): 14 s on 16 vCPUs (Intel Xeon).", "r²SCAN single point with band energies (12 atoms, 48 k-points, bands at 19 k-points): 15 s on 4 vCPUs (Intel Xeon).", "r²SCAN+SOC single point with band energies (12 atoms, 32 k-points, bands at 11 k-points): 8 s on 16 vCPUs (Intel Xeon).", "Together these used 14 vCPU-minutes."]}}